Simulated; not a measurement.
{"material": "amorphous Ca₄₀Zr₄₀Cu₂₀", "nominal_atomic_percent": {"Ca": 40.0, "Cu": 20.0, "Zr": 40.0}, "how_its_cells_were_made": "The learned potential PET-MAD-S 1.6 cooled 6 melts of about 100 atoms (starting temperature 1900 to 2200 K) at 21 to 24 K/ps, with its pressure corrected to DFT's, to 45% of their starting temperature, and then to 300 K in a few ps. VASP, in r²SCAN at one k-point, without spin, then relaxed each glass's atoms and volume at 0 K. So fast a quench leaves more disorder than a real glass has, and the composition may really crystallise or unmix.", "caution": "Some of these results are doubtful; see the notes after them.", "cell": "Number 3 of 6. One cell's values scatter about the glass's.", "atoms_in_the_cell": {"Ca": 40, "Cu": 20, "Zr": 40}, "structure": {"method": "A learned potential's quench, relaxed in r²SCAN by VASP.", "cubic_cell_side_angstrom": 14.058, "positions_angstrom": {"Ca": [[13.41, 4.48, 11.17], [4.05, 0.12, 10.91], [6.4, 11.12, 10.83], [2.7, 4.25, 0.96], [1.3, 6.79, 8.79], [1.27, 1.7, 12.91], [7.15, 10.3, 0.65], [13.01, 10.7, 13.73], [2.89, 9.06, 11.09], [11.34, 6.45, 8.34], [11.37, 7.3, 1.35], [7.85, 6.74, 1.44], [3.85, 11.63, 13.49], [5.13, 7.84, 8.47], [2.83, 3.59, 7.61], [0.59, 1.21, 9.17], [9.55, 3.25, 13.77], [0.56, 7.26, 13.63], [7.16, 0.23, 13.72], [5.97, 2.99, 10.07], [11.75, 12.49, 9.54], [7.74, 5.37, 8.07], [1.08, 12.13, 10.96], [8.78, 8.72, 9.01], [13.41, 4.31, 6.99], [4.17, 7.9, 0.35], [3.19, 5.09, 11.43], [10.31, 6.66, 12.03], [9.82, 9.82, 3.35], [9.78, 10.67, 12.13], [11.5, 1.39, 7.4], [11.94, 0.41, 12.88], [12.95, 3.68, 1.06], [10.53, 10.58, 6.78], [6.67, 7.12, 11.78], [10.11, 3.3, 10.06], [12.94, 9.0, 10.4], [8.52, 0.13, 10.39], [5.98, 3.84, 14.06], [10.03, 13.03, 1.65]], "Cu": [[5.26, 4.68, 6.7], [7.54, 13.61, 2.8], [5.16, 5.89, 2.37], [3.34, 0.6, 8.01], [6.74, 4.03, 2.65], [10.69, 1.8, 2.01], [13.35, 8.62, 7.56], [4.02, 2.54, 12.52], [8.84, 11.6, 9.14], [9.67, 6.74, 3.94], [5.75, 12.7, 1.49], [8.94, 12.42, 4.65], [0.23, 5.96, 2.2], [4.52, 10.41, 2.12], [14.05, 10.92, 8.38], [9.39, 7.1, 6.34], [5.34, 2.14, 7.2], [8.07, 1.96, 2.02], [4.89, 9.38, 6.1], [13.19, 12.95, 7.08]], "Zr": [[5.86, 13.7, 8.13], [2.63, 9.63, 4.34], [6.83, 3.1, 5.12], [1.69, 10.42, 1.7], [6.47, 13.97, 5.32], [5.44, 1.42, 2.79], [8.2, 1.98, 7.36], [1.09, 4.08, 4.23], [12.39, 5.56, 4.07], [13.91, 8.45, 3.05], [9.46, 4.18, 2.98], [3.66, 12.89, 2.98], [4.3, 11.93, 5.91], [5.4, 8.34, 3.51], [4.01, 11.31, 8.76], [0.72, 7.22, 5.49], [6.99, 11.17, 7.08], [9.27, 1.26, 4.4], [9.81, 4.28, 5.74], [4.14, 4.06, 4.12], [8.93, 13.41, 7.11], [6.94, 5.98, 4.69], [1.15, 13.14, 1.03], [11.82, 13.25, 4.83], [3.67, 6.8, 5.8], [2.01, 1.47, 2.72], [2.64, 6.8, 3.08], [3.92, 0.73, 0.46], [13.6, 10.44, 5.65], [7.48, 8.66, 5.53], [12.14, 2.7, 4.25], [1.73, 12.71, 7.21], [11.82, 7.95, 5.38], [6.58, 11.24, 3.9], [3.56, 1.08, 5.35], [1.02, 12.56, 4.15], [2.16, 9.6, 7.29], [13.08, 0.43, 2.5], [12.84, 11.31, 2.77], [0.44, 1.09, 5.48]]}}, "density": {"method": "The volume that VASP's r²SCAN gave after the learned potential's quench.", "known_error": "Against 31 measured amorphous metals it was 3% high on average, and its root-mean-square error in a change was 9%.", "g_per_cm3": 3.9}, "resistivity": {"method": "Calculated by the Kubo–Greenwood formula, in r²SCAN without spin, by our plane-wave PAW DFT code, at 500 eV on a shifted 3×3×3 mesh. The formula's delta function is broadened to a half-width of 0.1 eV at 1/e of its height. The conductivity is averaged over the axes. The structure is VASP's relaxed one, with no thermal motion, so the temperature enters only by the Fermi function. Spin–orbit coupling, localisation beyond the cell, and a real sample's impurities, voids and surfaces are left out.", "known_error": "It narrowly missed our bar on 93 measured amorphous metals with under 40% of Mn, Fe and Co. It was about 10% low on average, and the root-mean-square error of the logarithm was 26% (32% among films), against 53% for one constant. By a split made afterwards, the 71 that are based on transition metals give 21% against 28%, with 83% of clearly different pairs in the right order, where our bar is 85%. All ten that measure over 300 µΩ cm came out at 0.4 to 0.7 of that. Only one of the 93 held nitrogen, and none was a boride or phosphide of an early transition metal.", "at_300_k_microohm_cm": 167.0, "at_other_broadenings_microohm_cm": {"0.05 eV": 178.0, "0.2 eV": 167.0, "0.4 eV": 174.0}, "notes_on_the_results": {"cautions": ["Among the checked alloys that were calculated at 100 to 200 µΩ cm, one constant did as well as this method (22%), so a small difference from another such alloy may not be real."]}}, "density_of_states": {"method": "Our sums over the same levels, in r²SCAN without spin, by our plane-wave PAW DFT code, each broadened by exp(−x²/s²) with s = 0.15 eV, and counting both spins.", "known_error": "It wasn't checked against measurements. A measured Sommerfeld coefficient is larger than the bare one, by the electrons' coupling to vibrations and spins.", "at_the_fermi_level_per_ev_and_atom": 0.98}, "notes_on_the_results": {"caution": ["Some or all of this alloy's cells have partly unmixed, into domains about as wide as a cell. So the values can depend on the cell's size, and needn't be a uniform glass's."]}, "run_times": ["r²SCAN ground state and Kubo–Greenwood sums in our DFT code (100 atoms): 630 s on 16 vCPUs (AMD EPYC)."]}